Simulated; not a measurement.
{"formula": "CsNO3", "space_group": "P3_1", "property": "surface energy and band edges", "of": {"face": "(1 1 -2 0)", "terminations": ["O, with 2 O at 0.14 Å and Cs3N3O2 at 0.81 Å beneath it as cut", "2 O, with O at 0.15 Å and Cs3N2O at 0.74 Å beneath it as cut"]}, "method": {"name": "r²SCAN on a slab, with HSE06 for the band edges that are marked so", "program": "dft", "known_error": "In our tests on ten faces, ionisation energies were on average 0.4 eV off in HSE06 and 0.8 in r²SCAN, and up to 1.1 and 1.7 too low (MgO), and seven faces' affinities 0.3 and 0.4 eV off on average, and up to 0.9 and 1.2; the surface energy is untested."}, "notes": ["The band edges are the crystal's own, and leave out the face's states in the gap, which either side may hold.", "The cut breaks 20.6 Cs–O (3.13 to 3.49 Å) bonds per nm², for the two new faces together.", "The slab's two sides differ, so its energy and stress are their means, and any pair of numbers is in the order of the terminations.", "The slab is bare and stoichiometric. A learned potential (PET-OMat) chose its cut and starting positions, from which r²SCAN relaxed it, with its middle held. A reconstruction may have been missed.", "The remaining notes are on the crystal's structure and ground state.", "The gap in r²SCAN is typically 20 to 30% too narrow, by our tests."], "structure": {"cell": {"a": 10.881, "c": 7.709}, "sites": [["Cs", "3a", 0.0988, 0.2208, 0], ["Cs", "3a", 0.1099, 0.5548, 0.3496], ["Cs", "3a", 0.4455, 0.2296, 0.3709], ["N", "3a", 0.0963, 0.8981, 0.1346], ["N", "3a", 0.1358, 0.5978, 0.8249], ["N", "3a", 0.4673, 0.2269, 0.9029], ["O", "3a", 0.0132, 0.2347, 0.4285], ["O", "3a", 0.0687, 0.8173, 0.2617], ["O", "3a", 0.0761, 0.4678, 0.7979], ["O", "3a", 0.1018, 0.6475, 0.9511], ["O", "3a", 0.1099, 0.1059, 0.3773], ["O", "3a", 0.2326, 0.6825, 0.7237], ["O", "3a", 0.4221, 0.3088, 0.9417], ["O", "3a", 0.4228, 0.1488, 0.7724], ["O", "3a", 0.5601, 0.2232, -0.0025]], "relaxed_in": "r²SCAN", "starting_structure": "a calculated one from the Materials Project", "slab": {"atoms": 135, "thickness_A": 16.3, "surface_cell": {"a": 7.71, "b": 18.85, "gamma": 90.0}}}, "values": {"mean_surface_energy_J_per_m2": 0.17, "ionisation_energy_eV": [6.18, 6.26], "electron_affinity_eV": [2.19, 2.27], "ionisation_energy_hse06_eV": [7.2, 7.28], "electron_affinity_hse06_eV": [1.71, 1.79], "filled_surface_states_above_valence_top_eV": 0.43, "mean_tensile_surface_stress_averaged_over_directions_N_per_m": 0.1, "outer_atoms_move_out_from_slab_middle_A": [{"O": -0.04}, {"O": -0.03}]}, "ground_state": {"method": "r²SCAN", "program": "dft", "energy_above_hull_meV_per_atom": 0, "magnetic_order": "none"}, "notes_on_the_results": {"notes": ["Another cut of this face gives 0.17 J/m², as the mean of its two sides."]}, "run_times": {"this_property": ["The learned potential PET-OMat, first guess at the structure, which DFT may not use (45 atoms): 14 s on 4 vCPUs (Intel Xeon).", "The learned potential PET-OMat, screening and relaxations of candidate slabs, 5 runs: from 4.2 min (at most 128 atoms, 1 face) to 16 min (at most 200 atoms, 10 faces) on 16 vCPUs, summing to 41 min.", "r²SCAN single point, 28 runs: from 14 s (45 atoms, 18 k-points) to 12 min (135 atoms, 25 k-points, cell with vacuum) on 16 vCPUs, summing to 61 min.", "r²SCAN single point (45 atoms, 16 k-points): 48 s on 4 vCPUs (Intel Xeon).", "r²SCAN relaxation in a fixed cell, 8 runs (cell with vacuum): from 77 s (135 atoms, 3 k-points, 6 steps) to 3.0 min (90 atoms, 6 k-points, 10 steps) on 16 vCPUs, summing to 14 min.", "r²SCAN single point with band energies, 4 runs (135 atoms, 6 k-points, cell with vacuum): from 2.3 min (bands at 11 k-points) to 3.9 min (bands at 17 k-points) on 16 vCPUs, summing to 13 min.", "r²SCAN single point with band energies (45 atoms, 9 k-points, bands at 1 k-point): 29 s on 4 vCPUs (Intel Xeon).", "HSE06 single point with band energies (45 atoms, 9 k-points, bands at 2 k-points): 64 s on 16 vCPUs (Intel Xeon).", "HSE06 single point, 4 runs (90 atoms, cell with vacuum): from 1.9 min (4 k-points) to 4.4 min (2 k-points) on 16 vCPUs, summing to 12 min.", "Together these used 38 vCPU-hours.", "These runs were for 8 cuts of its faces together."]}}